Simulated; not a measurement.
{"formula": "Cu2SiO3", "space_group": "Imm2", "property": "Seebeck coefficient against doping and temperature", "of": {"carriers": "holes"}, "method": {"name": "Boltzmann equation at a constant relaxation time, on r²SCAN's bands with spin–orbit coupling", "program": "The DFT code and BoltzTraP2 26.3.1", "known_error": "In our tests on 18 doped crystals with gaps under 1 eV in r²SCAN, it missed 76 measured coefficients by 24 μV/K in the median, and nine in ten by under 100."}, "notes": ["BoltzTraP2 interpolated the bands from 164 k-points that symmetry leaves distinct, and misses further points near the edges by about 1 meV.", "Each mass is that of one parabolic band with as many holes and the same conductivity or Seebeck coefficient. Those are of the holes alone, and count the undoped crystal's own among them.", "The values without an axis are for grains of all orientations side by side.", "While one sign of carrier conducts, the coefficient depends on how the relaxation time changes with energy, and not on its length. The second set of values has scattering in proportion to the density of states, which in doped crystals missed measurements by more, nearly always falling short, and sometimes had the wrong sign.", "Doping only moves the Fermi level in the static crystal's bands, which is crude at 10²¹ per cm³. Phonon drag and polarons are left out, and whether the crystal can be so doped or so heated isn't calculated.", "The remaining notes are on the crystal's structure and ground state.", "r²SCAN binds monovalent Cu in oxides too weakly against divalent Cu and the metal, by about 0.1 eV for each Cu atom in our test against measurement. So it makes Cu₂O unstable against CuO and Cu, though the real one is stable.", "r²SCAN puts Cu's and Ag's filled d levels too high, so such a compound's gap is typically 0.8 to 1.5 eV too narrow, and can close."], "caution": "Some of these results are doubtful; see the notes after them.", "values": {"net_doping_per_cm3": [1e+18, 1e+19, 1e+20, 1e+21], "seebeck_coefficient_microvolt_per_K": {"300 K": [768, 570, 374, 191], "600 K": [825, 651, 453, 257], "900 K": [-426, 380, 485, 291]}, "seebeck_coefficient_with_scattering_by_density_of_states_microvolt_per_K": {"300 K": [669, 471, 278, 118], "600 K": [26, 572, 387, 197], "900 K": [-529, -595, 261, 244]}, "seebeck_coefficient_by_axis_microvolt_per_K": {"a": {"300 K": [773, 574, 378, 195], "600 K": [824, 652, 454, 257], "900 K": [-431, 368, 484, 290]}, "b": {"300 K": [753, 555, 359, 182], "600 K": [802, 643, 445, 250], "900 K": [-488, 232, 476, 285]}, "c": {"300 K": [775, 577, 380, 193], "600 K": [840, 656, 458, 262], "900 K": [-328, 497, 491, 295]}}, "conductivity_over_relaxation_time_1e18_per_ohm_m_s": {"300 K": [0.0048, 0.048, 0.48, 4.5], "600 K": [0.0035, 0.034, 0.34, 3.3], "900 K": [0.042, 0.032, 0.25, 2.4]}, "conductivity_over_relaxation_time_by_axis_1e18_per_ohm_m_s": {"a": {"300 K": [0.0046, 0.046, 0.46, 4.4], "600 K": [0.0034, 0.034, 0.34, 3.2], "900 K": [0.043, 0.032, 0.24, 2.3]}, "b": {"300 K": [0.004, 0.04, 0.39, 3.5], "600 K": [0.0027, 0.026, 0.26, 2.4], "900 K": [0.049, 0.027, 0.18, 1.7]}, "c": {"300 K": [0.0058, 0.058, 0.58, 5.5], "600 K": [0.0043, 0.043, 0.43, 4.1], "900 K": [0.033, 0.037, 0.32, 3.1]}}, "undoped_seebeck_coefficient_microvolt_per_K": {"600 K": -676, "900 K": -474}, "undoped_seebeck_coefficient_with_scattering_by_density_of_states_microvolt_per_K": {"600 K": -765, "900 K": -499}, "undoped_seebeck_coefficient_by_axis_microvolt_per_K": {"a": {"600 K": -681, "900 K": -475}, "b": {"600 K": -729, "900 K": -507}, "c": {"600 K": -583, "900 K": -420}}, "undoped_conductivity_over_relaxation_time_1e18_per_ohm_m_s": {"600 K": 0.0015, "900 K": 0.057}, "undoped_conductivity_over_relaxation_time_by_axis_1e18_per_ohm_m_s": {"a": {"600 K": 0.0015, "900 K": 0.059}, "b": {"600 K": 0.0018, "900 K": 0.069}, "c": {"600 K": 0.0011, "900 K": 0.043}}, "undoped_carriers_of_each_sign_per_cm3": {"600 K": 3.2e+16, "900 K": 1.3e+18}, "fermi_level_below_the_valence_band_top_eV": {"300 K": [-0.16, -0.1, -0.04, 0.03], "600 K": [-0.39, -0.27, -0.15, -0.03], "900 K": [-0.6, -0.47, -0.29, -0.11]}, "conductivity_mass_in_electron_masses": {"300 K": [5.9, 5.9, 5.9, 6.3], "600 K": [8.2, 8.2, 8.3, 8.7], "900 K": [11, 11, 11, 12]}, "seebeck_mass_in_electron_masses": {"300 K": [8.4, 8.4, 8.5, 8.9], "600 K": [7.9, 7.9, 7.9, 7.8], "900 K": [6.9, 6.9, 6.9, 6.8]}, "highest_power_factor_over_relaxation_time_1e10_W_per_m_K2_s": {"300 K": 16, "600 K": 22, "900 K": 20}, "doping_at_that_power_factor_per_cm3": {"300 K": 1e+21, "600 K": 1e+21, "900 K": 1e+21}, "seebeck_coefficient_at_that_power_factor_microvolt_per_K": {"300 K": 191, "600 K": 257, "900 K": 291}, "gap_of_these_bands_eV": 0.93}, "structure": {"cell": {"a": 2.834, "b": 10.689, "c": 4.382}, "sites": [["Cu", "4d", 0, 0.278, 0], ["Si", "2a", 0, 0, 0.0418], ["O", "2b", 0, 0.5, 0.341], ["O", "4d", 0, 0.1264, 0.2458]], "relaxed_in": "r²SCAN", "starting_structure": "a guess, made by putting other elements into a known structure and scaling its cell"}, "ground_state": {"method": "r²SCAN", "program": "dft", "energy_above_hull_meV_per_atom": 231, "magnetic_order": "none"}, "notes_on_the_results": {"notes": ["The undoped crystal's own electrons and holes change the coefficient by 10 μV/K or more up to 10¹⁸ per cm³ at 600 K and up to 10¹⁹ at 900 K, and the second set's often at heavier doping and lower temperature too. Those values, of which some even have their sign reversed, hang on the gap, and on giving electrons and holes the same relaxation time. r²SCAN usually makes a gap too narrow. HSE06 gives these bands a gap of 2.34 eV.", "The holes are so heavy that they may hop rather than move in bands, which the calculation assumes.", "The bands have a gap of 0.93 eV, against a gap of 0.94 eV without spin–orbit coupling.", "Within 0.3 eV of their top, the valence bands have maxima at the zone-boundary point k = (0, 1, 0) (one valley), at the zone-boundary point k = (0.5, 0.5, 0.5) (2 valleys, in one spin–orbit branch, 0.03 eV lower), at the zone-boundary point k = (0.5, 0, 0.5) (2 valleys, in one spin–orbit branch, 0.07 eV lower), at the zone-boundary point k = (0.5, 0.5, 0.5) (2 valleys, in one spin–orbit branch, 0.20 eV lower) and further off at other points. Here k is in the reciprocal axes of the conventional cell. Valleys with a barrier of under 15 meV between them count as one. Where the coupling parts the spins, a valley that is named for a point may lie beside it.", "The undoped values hang on the gap, and the coefficient above all on the assumption that electrons and holes have the same relaxation time. At 600 K they hold only for a perfect crystal, since a real one's defects can outnumber so few carriers. At 600 K the coefficient can be tens of μV/K off, since the sums count no state over 18 kT from the Fermi level. At 300 K the gap is too wide for the sums to give them.", "The highest power factor is sought among the dopings of 10¹⁷ to 10²¹ per cm³ that give the coefficient the carriers' own sign, and leave the Fermi level within 0.5 eV of the gap. At 300, 600 and 900 K it is still rising at one of those limits.", "The remaining notes are on the crystal's structure and ground state.", "The crystal's relaxation moved far from the starting structure."]}, "run_times": {"this_property": ["r²SCAN+SOC single point with band energies, 2 runs (6 atoms, 320 k-points): 10 s (bands at 72 k-points) and 11 s (bands at 105 k-points) on 16 vCPUs (AMD EPYC).", "r²SCAN+SOC single point with band energies (6 atoms, 320 k-points, bands at 27 k-points): 20 s on 4 vCPUs (AMD EPYC).", "BoltzTraP2, band interpolation and Boltzmann transport (6 atoms, 14 bands, 164 irreducible k-points): 14 s on 4 vCPUs (AMD EPYC).", "BoltzTraP2, band interpolation and search for valleys (6 atoms, 14 bands, 164 irreducible k-points): 6 s on 4 vCPUs (AMD EPYC).", "Together these used 8.3 vCPU-minutes."]}}